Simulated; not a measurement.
{"formula": "InGa7N8", "space_group": "Cm", "property": "second-order optical susceptibility", "method": {"name": "r²SCAN perturbation theory to third order, for the electrons at low frequency with the ions held", "program": "The DFT code, with our own scripts for the figures over directions", "known_error": "In our tests on 17 crystals with gaps over 1.5 eV in r²SCAN, a main entry was typically 15% from the one measured with infrared light and at worst 3 times it, in NaNO₂, and small entries were far rougher."}, "notes": ["The response has local fields but no excitons, and keeps r²SCAN's own gap, which is about 1.9 eV on its k-mesh, though a mesh can miss the band edges.", "d is half of χ⁽²⁾, in Voigt's notation with x along a, y along b and z normal to both. Symmetry, and Kleinman's at low frequency, gives the entries that aren't listed, and all change sign in the inverted crystal.", "A powder's d is Kurtz and Perry's root mean square over orientations, which ignores phase matching. The largest d is a size, without its sign.", "Miller's ratio is the powder's d over the cube of the mean linear susceptibility.", "The remaining notes are on the crystal's structure and ground state.", "The gap in r²SCAN is typically 20 to 30% too narrow, by our tests."], "values": {"powder_d_pm_per_V": 2.11, "largest_d_with_pump_and_harmonic_polarised_alike_pm_per_V": 3.05, "light_polarised_for_that_d": "along a", "d_pm_per_V": {"d11": 3.04, "d13": -1.76, "d12": -1.71, "d32": -1.6, "d33": 1.55, "d31": -0.11}, "refractive_indices_for_light_polarised": {"along b": 2.375, "at θ = 4° from z and φ = 180° from x": 2.376, "at θ = 86° from z and φ = 0° from x": 2.41}, "miller_ratio_pm_per_V": 0.02}, "structure": {"cell": {"a": 10.509, "b": 6.455, "c": 7.669, "beta": 133.15}, "sites": [["In", "2a", 0, 0, 0], ["Ga", "2a", 0.0865, 0, 0.6668], ["Ga", "2a", 0.501, 0, 0.0054], ["Ga", "2a", 0.578, 0, 0.6665], ["Ga", "4b", 0.2498, 0.2524, 0.5026], ["Ga", "4b", 0.3363, 0.2496, 0.1729], ["N", "2a", 0.2018, 0, 0.0009], ["N", "2a", 0.2747, 0, 0.6686], ["N", "2a", 0.69, 0, 0.0039], ["N", "2a", 0.7544, 0, 0.6489], ["N", "4b", 0.0246, 0.2636, 0.1807], ["N", "4b", 0.4376, 0.2522, 0.5038]], "relaxed_in": "r²SCAN", "starting_structure": "an ordered model of a disordered alloy, made by putting other elements into a structure from the Materials Project or the Crystallography Open Database and relaxing it with the learned potential PET-OMat"}, "ground_state": {"method": "r²SCAN", "program": "dft", "energy_above_hull_meV_per_atom": 30, "magnetic_order": "none"}, "run_times": {"this_property": ["r²SCAN DFPT Raman tensors and χ⁽²⁾ with their ground state (16 atoms, 4×4×4 k-mesh, 6×6×6 k-mesh for the density and further k-points of its own for the field's response): 9.2 min on 16 vCPUs (AMD EPYC)."]}}